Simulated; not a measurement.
{"formula": "NaTlPuF6", "space_group": "P-31c", "property": "refractive index and optical absorption", "method": {"name": "r²SCAN by independent particles, moved to HSE06's gap, without excitons, local fields, phonons or spin–orbit coupling", "program": "dft", "known_error": "We have no test on magnets, and in our tests on 54 other crystals with direct gaps over 1.2 eV, it missed the refractive index measured below the gap by 3% on average."}, "notes": ["Spin–orbit coupling, which is left out, splits a partly filled f shell, and may change the gap and this spectrum markedly.", "The onsets share the error of HSE06's gap. We have no test on such magnets, and in our tests on four magnetic dioxides of actinides HSE06 missed the measured gap by 0.3 eV on average.", "The remaining notes are on the crystal's structure and ground state.", "A partly filled 5f shell has several states in r²SCAN, and a calculation can end in one that is up to 0.1 eV per atom above the lowest, with another gap and another ranking of the magnetic orders.", "r²SCAN puts the filled 5f levels of plutonium too high and the empty ones too low, so the real gap may be much wider than r²SCAN's, as it was by 1.5 to 2 eV in our tests of three dioxides.", "With spin–orbit coupling a gap in r²SCAN is usually too narrow, so it needn't be nearer the real one than the gap without.", "r²SCAN can choose the wrong magnetic order, or give one to a crystal that really has none."], "caution": "Some of these results are doubtful; see the notes after them.", "structure": {"cell": {"a": 6.065, "c": 11.228}, "sites": [["Na", "2c", "1/3", "2/3", 0.25], ["Tl", "2b", 0, 0, 0], ["Pu", "2d", "2/3", "1/3", 0.25], ["F", "12i", 0.0177, 0.3801, 0.6477]], "relaxed_in": "r²SCAN", "starting_structure": "a calculated one from the Alexandria database"}, "values": {"refractive_index_at_long_wavelengths": 1.51, "electronic_permittivity": 2.28, "refractive_index_at_589_nm": 1.52, "refractive_index_at_589_nm_by_polarisation": {"across c": 1.53, "along c": 1.51}, "birefringence_at_long_wavelengths": 0.029, "birefringence_at_589_nm": 0.031, "abbe_number": 53, "onset_of_direct_absorption_at_1_per_μm_eV": 5.12, "onset_above_band_gap_eV": 1.33, "onset_of_direct_absorption_at_10_per_μm_eV": 7.36, "direct_absorption_at_589_nm_per_μm": 0, "efficiency_of_an_ideal_solar_cell_0.5_μm_thick_by_direct_absorption_percent": 0.1}, "ground_state": {"method": "r²SCAN", "program": "dft", "energy_above_hull_meV_per_atom": 82, "magnetic_order": "ferromagnetic", "kind_of_order_is_decided_in_this_method": false}, "notes_on_the_results": {"notes": ["Every transition is moved up by 2.33 eV, which makes the least direct gap 3.81 eV, as in HSE06. That is also its band gap, to within 0.02 eV.", "The transition across r²SCAN's least direct gap, at M, is forbidden or nearly so: its Kane energy 2|p|²/m is under 0.01 eV. No transition at that point up to 3.0 eV higher has a mean Kane energy of 1 eV.", "Direct absorption that is under 1 per μm, but can still matter in a thick piece, begins at the least direct gap of 3.81 eV.", "Some polarisation reaches 1 per μm at 3.83 eV, and each has done so by 4.71 eV. But they don't all reach it at once until 5.60 eV. By axis, it is first reached at 5.12 eV across c and 5.11 eV along c.", "Up to 11 eV, the mean ε₂, smoothed by 0.1 eV, has peaks of 0.22 at 5.9 eV, 0.58 at 7.5 eV and 3.7 at 9.0 eV.", "The shift exceeds the gap that it corrects, so the strength of the absorption near the edge is uncertain. Where that absorption is strong, the index is uncertain too, even at long wavelengths. In a magnet one shift for all transitions is crude, and those within an ion's own shell, which colour many such crystals, are missing. Its magnetic order, with its orbitals, has less symmetry than the given structure, and so adds to any difference between polarisations. Domains, or warmth, would average that part out. With Tl and Pu, spin–orbit coupling could lower the edge by anything from almost nothing to about 1.2 eV, and no value from this spectrum is corrected for that. If p, d or f levels of Tl and Pu form a band edge, spin–orbit coupling mixes them, which can brighten a weak or forbidden transition, though not one that parity forbids, and can shrink the spread between polarisations. r²SCAN misplaces the f levels of Pu, so the transitions from or to them are unreliable.", "The order of its spins splits polarisations that the given structure makes alike, so the spread of the onsets is unsure, and the birefringence may owe something to that order.", "The remaining notes are on the crystal's structure and ground state.", "The ground state's moments on plutonium are the spins alone, without the orbital moments that spin–orbit coupling brings. The real moments on plutonium, and their order, may be quite different, or they may vanish.", "The magnetic order is undecided, since the lowest states are too close to rank with confidence.", "A distortion to a lower symmetry strains the crystal by up to 1.8% and shifts atoms by up to 0.06 Å, which is averaged out in the structure that is given."]}, "run_times": {"this_property": ["HSE06 single point with band energies, 2 runs (18 atoms, 24 k-points, bands at 6 k-points, spin-polarised): 18 to 20 min each on 16 vCPUs (Intel Xeon).", "PBEsol+U single point, 2 runs (18 atoms, 12 k-points, spin-polarised): 35 to 40 s each on 4 vCPUs (Intel Xeon).", "PBEsol+U search for the lowest filling of the orbitals (18 atoms, 12 k-points, spin-polarised, light settings): 94 s on 4 vCPUs (Intel Xeon).", "r²SCAN single point with independent-particle optics, 2 runs (18 atoms, 108 k-points, spin-polarised): 3.6 min (1 k-point for the optics, 50 empty bands) and 27 min (93 empty bands, k·p interpolation between the k-points) on 16 vCPUs (Intel Xeon).", "Together these used 18 vCPU-hours."]}}